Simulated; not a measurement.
{"formula": "CuCrP2S6", "space_group": "P2_1/c", "property": "effective masses", "method": {"name": "r²SCAN+rVV10 without spin–orbit coupling or phonons, as the bare bands' conductivity masses, averaged over each edge's carriers at 300 K", "program": "The DFT code and BoltzTraP2 26.3.1"}, "notes": ["The layers lie in the ab plane.", "A carrier's mass is the harmonic mean over directions.", "The distance to the next band is the least at one k-point, among the states within 0.1 eV of the edge.", "The moments are held in their order, which a real crystal may have lost at 300 K. Another order, even of nearly the same energy, can halve or double a heavy mass.", "Values are capped at 50 mₑ. A heavier mass is only rough, and the interpolation's noise can make it far too light.", "Coordinates of k are in the reciprocal axes of the conventional cell.", "The remaining notes are on the crystal's structure and ground state.", "A measured crystal that otherwise matches it is reported with a distortion to a lower symmetry, which the calculated one lacks.", "Without a U, the gap in r²SCAN+rVV10 of a compound with moments on an open d shell can be several times too narrow.", "r²SCAN+rVV10 can choose the wrong magnetic order, or give one to a crystal that really has none."], "caution": "Some of these results are doubtful; see the notes after them.", "structure": {"cell": {"a": 5.936, "b": 10.295, "c": 13.448, "beta": 106.62}, "sites": [["Cu", "4e", 0.179, 0.2517, 0.1394], ["Cr", "4e", 0.2514, 0.585, 0.2492], ["P", "4e", 0.2057, 0.5859, 0.6678], ["P", "4e", 0.3115, 0.5787, 0.836], ["S", "4e", -0.0033, 0.0605, 0.6223], ["S", "4e", 0.0224, 0.571, 0.3744], ["S", "4e", 0.0228, 0.7476, 0.1299], ["S", "4e", 0.4667, 0.7417, 0.3802], ["S", "4e", 0.4857, 0.5806, 0.1266], ["S", "4e", 0.4903, 0.072, 0.8695]], "relaxed_in": "r²SCAN+rVV10", "starting_structure": "a calculated one from the Materials Project"}, "values": {"electron_mass_mₑ": 7.9, "electron_masses_by_direction_mₑ": {"along b": 4.1, "at 3° from a": 8.3, "at 3° from the normal to the ab plane": "over 50"}, "electron_mass_within_layers_mₑ": 5.5, "electron_density_of_states_mass_mₑ": 5.9, "effective_density_of_conduction_states_at_300_K_per_cm3": 3.6e+20, "conduction_bottom_at": "zone-boundary point k = (0.5, 0, −0.5)", "distance_to_the_next_conduction_band_of_its_spin_eV": 0.0, "hole_mass_mₑ": 2.2, "hole_masses_by_direction_mₑ": {"along b": 1.2, "along a": 2.0, "normal to the ab plane": 33}, "hole_mass_within_layers_mₑ": 1.5, "hole_density_of_states_mass_mₑ": 3.7, "effective_density_of_valence_states_at_300_K_per_cm3": 1.8e+20, "valence_top_at": "near k = (0.32, 0, 0.2)", "distance_to_the_next_valence_band_of_its_spin_eV": 0.04}, "ground_state": {"method": "r²SCAN+rVV10", "program": "dft", "energy_above_hull_meV_per_atom": 0, "magnetic_order": "antiferromagnetic", "kind_of_order_is_decided_in_this_method": false}, "notes_on_the_results": {"notes": ["Electrons, whose edge lies at the zone-boundary point k = (0.5, 0, −0.5): 4.09 mₑ along b, 8.27 at 3° from a and 72 at 3° from the normal to the ab plane, with a harmonic mean of 7.91. Within the layers the mass runs from 4.09 mₑ along b to 8.30 along a, with a harmonic mean of 5.48. Their density-of-states mass, with all bands and valleys, is 5.90 mₑ. At the edge's own wavevector, the next band of its spin lies 0.15 eV higher. Among the states within 0.1 eV of the edge, that vertical distance falls to zero.", "The remaining notes are on the crystal's structure and ground state.", "The magnetic order is undecided, since the lowest states are too close to rank with confidence.", "The gap depends on the order: in r²SCAN+rVV10 and on the same k-points, another state, with a net moment of 3.0 μB per formula unit, has a gap that is 0.08 eV narrower."], "on_the_method": {"known_error": "We have no test on magnets or on bands as narrow as its electrons', whose masses depend strongly on the functional, and whose real carriers often hop as small polarons."}}, "run_times": {"this_property": ["r²SCAN+rVV10 single point with band energies, 9 runs (40 atoms, 48 k-points, spin-polarised): from 44 s (bands at 1 k-point) to 5.7 min (bands at 178 k-points) on 16 vCPUs (AMD EPYC), summing to 33 min.", "BoltzTraP2, band interpolation and Boltzmann transport (40 atoms, 26 bands, 441 irreducible k-points): 15 s on 4 vCPUs (Intel Xeon).", "Together these used 8.7 vCPU-hours."]}}